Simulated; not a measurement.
{"material": "amorphous Hf₀.₆Al₀.₄O₁.₈ on Si", "family": "amorphous insulators on silicon, germanium and other cubic channels", "design": {"channel": "Si", "host": "Hf", "guest": "Al", "share": 0.4, "nitrogen": 0}, "what": "one periodic stack of amorphous Hf₀.₆Al₀.₄O₁.₈ and Si(001), with two interfaces", "formula": "Al16Hf24O88Si88", "method": "A stack is periodic, with two abrupt interfaces on Si(001), and has no native oxide, interlayer, hydrogen or fixed charge. The insulator has just enough extra anions to take the electrons of the faces' cut bonds. The insulator was melted and quenched between the faces by the learned potential PET-MAD, with every mass set to 25 u, under restraints that keep the channel whole, its back bonds free of anions, the anions apart and the film unpolarised. Then r²SCAN relaxed it for up to about eight steps at one k-point, with the channel's inner planes held, and lined up the two sides by the potentials at their atoms. The insulator's edges are medians over 6 cells of the glass alone, which PET-MAD quenched and r²SCAN relaxed. They are from PBE0 with 1/ε∞ of exact exchange, in one snapshot of PET-MAD's zero-point and 300 K vibrations. The channel's edges are HSE06's at r²SCAN's lattice, with the valence edge raised as spin–orbit coupling raises r²SCAN's. The code is our DFT code, but for the channel's lattice and spin–orbit shift and the glass's ε∞, which are VASP's.", "check_against_measurements": {"summary": "This method failed its check, against internal photoemission from one group on 12 channels and photoemission from seven groups on silicon. Between channels, a change in the insulator's conduction edge over the channel's valence edge was 0.68 eV off (root mean square), where 0.5 was allowed and predicting no change gives 0.70. A change of insulator was 0.69 eV off for electrons, against 0.64, and 0.87 for holes, against 0.92. Without silica, both were about twice as far off as predicting no change. Against internal photoemission, the conduction edges of insulators other than silica lay 0.5 eV too low on silicon, on average, and 0.5 eV too high on germanium. Barriers for holes were 0.7 eV too high on average, and Al₂O₃'s and HfO₂'s on silicon 0.9 to 2.3 eV too high. Nine of the alloy channels weren't compared, SiGe among them. The channel's gap, which the barrier for electrons subtracts, is unchecked, as are the density, the permittivity and the bonds.", "properties": {}}, "caveats": ["The potential feels no long-range field, and it sets where the ions near the interface end up, and so the interface's dipole. Melting eight pairs again in r²SCAN moved their mean barriers by up to 0.7 eV, and the standard errors leave that out.", "A stack has a gap if r²SCAN gives it over 0.3 eV at its one k-point. The others are averaged in, and the mean is unsound if they are the majority.", "By our own rule, a cell is partly crystallised if its cations' strongest Bragg peak is over half a perfect crystal's. Glassy ones have 0.15 to 0.4 of it, and some lie between.", "The hybrid's gaps of these glasses can miss those of real films by about 2 eV either way. Silica's is 9.9 eV against a measured 8.9 (Afanas'ev and Stesmans, 2000)."], "against_photoemission": "This very pair wasn't compared. In the check's Al₂Hf₂O₇ on Si, the insulator's conduction edge over the channel's valence edge is 0.76 eV below one group's measured value, and the barrier for holes is 1.77 eV above one group's measured value. This design may miss by another amount.", "this_stack": {"electron_barrier_ev": 1.485, "hole_barrier_ev": 3.984, "r2scan_gap_at_one_k_point_ev": 1.289}, "mean_of_all_stacks": {"electron_barrier_ev": 1.325, "hole_barrier_ev": 4.142, "percent_with_a_gap": 100.0}, "partly_crystallised": false, "strongest_bragg_peak_of_the_cations": 0.295, "mean_atom_of_the_channel_faces": {"bonds_to_insulator_anions": 2.0, "bonds_to_insulator_cations": 0.0, "bonds_along_the_face": 0.0, "share_with_under_four_bonds": 0.0}, "largest_force_left_ev_angstrom": 0.076, "quench_ps": 13.8, "structure_from_learned_potential": {"lattice_angstrom": [[10.88, 0.0, 0.0], [0.0, 10.88, 0.0], [0.0, 0.0, 29.262]], "sites_fractional": [["Si", 0.029, 0.0344, 0.4699], ["Si", 0.2464, 0.2352, 0.4612], ["Si", 0.0208, 0.5206, 0.4632], ["Si", 0.2278, 0.7288, 0.4564], ["Si", 0.5212, 0.0185, 0.462], ["Si", 0.7248, 0.2283, 0.4737], ["Si", 0.5097, 0.533, 0.4649], ["Si", 0.7281, 0.7334, 0.4656], ["Si", 0.1282, 0.3757, 0.4184], ["Si", 0.3815, 0.1249, 0.4155], ["Si", 0.1198, 0.8841, 0.4199], ["Si", 0.3762, 0.628, 0.4131], ["Si", 0.6211, 0.3749, 0.4252], ["Si", 0.8747, 0.1314, 0.4241], ["Si", 0.6312, 0.8782, 0.4177], ["Si", 0.8732, 0.6263, 0.4198], ["Si", 0.9984, 0.2511, 0.3735], ["Si", 0.251, 0.9998, 0.3718], ["Si", 0.9981, 0.7527, 0.3731], ["Si", 0.2499, 0.4984, 0.3704], ["Si", 0.504, 0.2555, 0.3724], ["Si", 0.7573, 0.0043, 0.3733], ["Si", 0.504, 0.7561, 0.3706], ["Si", 0.7476, 0.4969, 0.3746], ["Si", 0.125, 0.125, 0.3253], ["Si", 0.375, 0.375, 0.3253], ["Si", 0.125, 0.625, 0.3253], ["Si", 0.375, 0.875, 0.3253], ["Si", 0.625, 0.125, 0.3253], ["Si", 0.875, 0.375, 0.3253], ["Si", 0.625, 0.625, 0.3253], ["Si", 0.875, 0.875, 0.3253], ["Si", 0.0, 0.0, 0.2788], ["Si", 0.25, 0.25, 0.2788], ["Si", 0.0, 0.5, 0.2788], ["Si", 0.25, 0.75, 0.2788], ["Si", 0.5, 0.0, 0.2788], ["Si", 0.75, 0.25, 0.2788], ["Si", 0.5, 0.5, 0.2788], ["Si", 0.75, 0.75, 0.2788], ["Si", 0.125, 0.375, 0.2324], ["Si", 0.375, 0.125, 0.2324], ["Si", 0.125, 0.875, 0.2324], ["Si", 0.375, 0.625, 0.2324], ["Si", 0.625, 0.375, 0.2324], ["Si", 0.875, 0.125, 0.2324], ["Si", 0.625, 0.875, 0.2324], ["Si", 0.875, 0.625, 0.2324], ["Si", 0.0, 0.25, 0.1859], ["Si", 0.25, 0.0, 0.1859], ["Si", 0.0, 0.75, 0.1859], ["Si", 0.25, 0.5, 0.1859], ["Si", 0.5, 0.25, 0.1859], ["Si", 0.75, 0.0, 0.1859], ["Si", 0.5, 0.75, 0.1859], ["Si", 0.75, 0.5, 0.1859], ["Si", 0.125, 0.125, 0.1394], ["Si", 0.375, 0.375, 0.1394], ["Si", 0.125, 0.625, 0.1394], ["Si", 0.375, 0.875, 0.1394], ["Si", 0.625, 0.125, 0.1394], ["Si", 0.875, 0.375, 0.1394], ["Si", 0.625, 0.625, 0.1394], ["Si", 0.875, 0.875, 0.1394], ["Si", 0.0004, 0.9979, 0.0888], ["Si", 0.2543, 0.2468, 0.0941], ["Si", 0.999, 0.503, 0.0919], ["Si", 0.2521, 0.7464, 0.0884], ["Si", 0.5029, 0.0007, 0.0922], ["Si", 0.7524, 0.2446, 0.0907], ["Si", 0.504, 0.4989, 0.091], ["Si", 0.7489, 0.7515, 0.094], ["Si", 0.13, 0.3733, 0.0494], ["Si", 0.3847, 0.1301, 0.0456], ["Si", 0.1292, 0.873, 0.0391], ["Si", 0.3831, 0.62, 0.0407], ["Si", 0.6318, 0.3726, 0.0445], ["Si", 0.873, 0.1238, 0.0391], ["Si", 0.6295, 0.8754, 0.0464], ["Si", 0.8719, 0.6336, 0.0462], ["Si", 0.0323, 0.233, 0.0], ["Si", 0.2454, 0.0282, 0.9983], ["Si", 0.9751, 0.766, 0.9935], ["Si", 0.2698, 0.4685, 0.9993], ["Si", 0.4861, 0.2742, 0.9964], ["Si", 0.7654, 0.9713, 0.994], ["Si", 0.495, 0.7705, 0.9972], ["Si", 0.7621, 0.4968, 0.9995], ["O", 0.4925, 0.7719, 0.8235], ["O", 0.416, 0.7597, 0.5747], ["O", 0.0988, 0.6885, 0.6207], ["O", 0.2831, 0.7549, 0.509], ["Al", 0.3542, 0.8818, 0.539], ["O", 0.0415, 0.2783, 0.9458], ["O", 0.0545, 0.8141, 0.6901], ["O", 0.7135, 0.6898, 0.7734], ["Al", 0.8653, 0.4732, 0.6437], ["O", 0.6217, 0.1192, 0.4803], ["O", 0.7536, 0.1719, 0.7609], ["O", 0.5981, 0.6477, 0.6126], ["O", 0.6128, 0.0306, 0.8606], ["O", 0.0055, 0.4282, 0.6188], ["Hf", 0.0208, 0.4655, 0.9299], ["Hf", 0.3191, 0.4934, 0.7344], ["Hf", 0.8234, 0.7444, 0.8261], ["Hf", 0.7371, 0.7456, 0.5834], ["Hf", 0.4905, 0.2118, 0.6346], ["Al", 0.7743, 0.2747, 0.8093], ["Hf", 0.4594, 0.9803, 0.7154], ["O", 0.7796, 0.5867, 0.8596], ["Al", 0.9494, 0.2098, 0.8952], ["O", 0.1251, 0.6277, 0.4715], ["Hf", 0.05, 0.0935, 0.5803], ["O", 0.5466, 0.3162, 0.6816], ["O", 0.1868, 0.4987, 0.9548], ["O", 0.7081, 0.8009, 0.8782], ["O", 0.6018, 0.923, 0.7655], ["O", 0.0766, 0.5543, 0.869], ["O", 0.0605, 0.0956, 0.877], ["O", 0.0898, 0.9014, 0.7714], ["O", 0.9884, 0.8166, 0.848], ["Al", 0.3514, 0.6319, 0.5446], ["O", 0.2426, 0.0847, 0.7185], ["Hf", 0.6643, 0.1704, 0.9037], ["O", 0.2389, 0.5254, 0.5665], ["O", 0.3817, 0.8617, 0.7574], ["O", 0.695, 0.418, 0.7801], ["Hf", 0.4681, 0.9633, 0.8211], ["O", 0.3764, 0.3711, 0.9827], ["O", 0.626, 0.8862, 0.6082], ["Al", 0.2065, 0.2181, 0.6816], ["O", 0.2572, 0.321, 0.7228], ["O", 0.3156, 0.8294, 0.6483], ["Al", 0.1926, 0.7405, 0.6661], ["O", 0.3776, 0.8573, 0.9834], ["O", 0.649, 0.1526, 0.6049], ["O", 0.859, 0.1574, 0.8423], ["O", 0.8213, 0.1942, 0.9302], ["O", 0.3968, 0.5282, 0.6728], ["O", 0.233, 0.7117, 0.8242], ["O", 0.8769, 0.1379, 0.6022], ["Hf", 0.0569, 0.4209, 0.8183], ["Hf", 0.5427, 0.431, 0.8161], ["O", 0.8694, 0.0345, 0.6993], ["Hf", 0.904, 0.2338, 0.7244], ["O", 0.2926, 0.2389, 0.6315], ["O", 0.6451, 0.5654, 0.7039], ["O", 0.998, 0.0056, 0.5233], ["Al", 0.4979, 0.7825, 0.6295], ["Al", 0.3304, 0.8649, 0.9265], ["O", 0.1264, 0.1188, 0.9978], ["O", 0.623, 0.6288, 0.473], ["O", 0.447, 0.9111, 0.8903], ["O", 0.4555, 0.571, 0.7727], ["Al", 0.2789, 0.9764, 0.6269], ["O", 0.0148, 0.1182, 0.7658], ["O", 0.2874, 0.042, 0.9431], ["O", 0.466, 0.3568, 0.5931], ["Al", 0.6055, 0.903, 0.9067], ["O", 0.7408, 0.4019, 0.613], ["Hf", 0.645, 0.6296, 0.9015], ["O", 0.4395, 0.5298, 0.5139], ["Al", 0.3808, 0.6815, 0.8516], ["Al", 0.2128, 0.054, 0.8884], ["O", 0.167, 0.5175, 0.7759], ["Hf", 0.9751, 0.0098, 0.8195], ["Hf", 0.2922, 0.1983, 0.781], ["O", 0.6804, 0.9995, 0.9473], ["O", 0.459, 0.9498, 0.5046], ["Hf", 0.046, 0.5483, 0.5752], ["O", 0.7613, 0.7765, 0.5178], ["O", 0.6746, 0.54, 0.9572], ["O", 0.2598, 0.9829, 0.568], ["O", 0.8871, 0.6101, 0.6811], ["O", 0.4962, 0.5577, 0.8659], ["O", 0.8714, 0.87, 0.9775], ["O", 0.403, 0.3458, 0.7903], ["Hf", 0.8004, 0.5382, 0.741], ["O", 0.8415, 0.3877, 0.6957], ["O", 0.0188, 0.6919, 0.9458], ["Hf", 0.7479, 0.0125, 0.6384], ["O", 0.8548, 0.8519, 0.6251], ["O", 0.8795, 0.6289, 0.5957], ["O", 0.1423, 0.1324, 0.474], ["O", 0.8295, 0.9262, 0.7904], ["O", 0.3154, 0.2885, 0.5064], ["O", 0.7695, 0.2699, 0.5239], ["Hf", 0.2877, 0.3409, 0.5697], ["Hf", 0.1222, 0.7272, 0.8871], ["O", 0.1893, 0.8954, 0.8954], ["O", 0.1245, 0.015, 0.6398], ["O", 0.8861, 0.4503, 0.9738], ["O", 0.3111, 0.7054, 0.9061], ["O", 0.225, 0.6588, 0.7158], ["O", 0.0473, 0.2034, 0.6833], ["O", 0.1665, 0.2831, 0.8191], ["O", 0.1265, 0.2461, 0.5664], ["O", 0.4155, 0.0413, 0.6494], ["O", 0.4522, 0.1011, 0.7689], ["Al", 0.7353, 0.0116, 0.7476], ["O", 0.9132, 0.3556, 0.7801], ["Hf", 0.0647, 0.0005, 0.7117], ["Hf", 0.1186, 0.7123, 0.7705], ["Hf", 0.5638, 0.4839, 0.6519], ["O", 0.6465, 0.2983, 0.8508], ["O", 0.3061, 0.0725, 0.8379], ["O", 0.9849, 0.4858, 0.5153], ["Hf", 0.5396, 0.7336, 0.7535], ["Al", 0.7627, 0.2587, 0.5833], ["O", 0.5275, 0.8036, 0.6889], ["Al", 0.9526, 0.7327, 0.6488], ["O", 0.5419, 0.227, 0.948], ["O", 0.5684, 0.7635, 0.946], ["O", 0.9586, 0.3636, 0.8748], ["O", 0.9459, 0.6367, 0.7795], ["O", 0.6393, 0.036, 0.6924]]}, "structure_after_r2scan": {"lattice_angstrom": [[10.88, 0.0, 0.0], [0.0, 10.88, 0.0], [0.0, 0.0, 29.262]], "sites_fractional": [["Si", 0.0272, 0.0308, 0.4697], ["Si", 0.2426, 0.2316, 0.4616], ["Si", 0.0174, 0.5174, 0.4635], ["Si", 0.223, 0.7244, 0.4567], ["Si", 0.5187, 0.017, 0.463], ["Si", 0.7222, 0.2252, 0.4743], ["Si", 0.5066, 0.5317, 0.4656], ["Si", 0.7243, 0.7303, 0.4671], ["Si", 0.126, 0.3738, 0.419], ["Si", 0.3798, 0.1238, 0.4162], ["Si", 0.1186, 0.8818, 0.4202], ["Si", 0.3742, 0.6269, 0.4136], ["Si", 0.6193, 0.3736, 0.4264], ["Si", 0.8727, 0.1295, 0.4249], ["Si", 0.6291, 0.8763, 0.4191], ["Si", 0.8704, 0.6251, 0.4209], ["Si", 0.997, 0.2492, 0.3735], ["Si", 0.25, 0.9987, 0.3719], ["Si", 0.9964, 0.7505, 0.3731], ["Si", 0.2484, 0.4968, 0.3706], ["Si", 0.503, 0.2543, 0.3727], ["Si", 0.7554, 0.0023, 0.3735], ["Si", 0.5029, 0.7549, 0.3709], ["Si", 0.7457, 0.4959, 0.3747], ["Si", 0.125, 0.125, 0.3253], ["Si", 0.375, 0.375, 0.3253], ["Si", 0.125, 0.625, 0.3253], ["Si", 0.375, 0.875, 0.3253], ["Si", 0.625, 0.125, 0.3253], ["Si", 0.875, 0.375, 0.3253], ["Si", 0.625, 0.625, 0.3253], ["Si", 0.875, 0.875, 0.3253], ["Si", 0.0, 0.0, 0.2788], ["Si", 0.25, 0.25, 0.2788], ["Si", 0.0, 0.5, 0.2788], ["Si", 0.25, 0.75, 0.2788], ["Si", 0.5, 0.0, 0.2788], ["Si", 0.75, 0.25, 0.2788], ["Si", 0.5, 0.5, 0.2788], ["Si", 0.75, 0.75, 0.2788], ["Si", 0.125, 0.375, 0.2324], ["Si", 0.375, 0.125, 0.2324], ["Si", 0.125, 0.875, 0.2324], ["Si", 0.375, 0.625, 0.2324], ["Si", 0.625, 0.375, 0.2324], ["Si", 0.875, 0.125, 0.2324], ["Si", 0.625, 0.875, 0.2324], ["Si", 0.875, 0.625, 0.2324], ["Si", 0.0, 0.25, 0.1859], ["Si", 0.25, 0.0, 0.1859], ["Si", 0.0, 0.75, 0.1859], ["Si", 0.25, 0.5, 0.1859], ["Si", 0.5, 0.25, 0.1859], ["Si", 0.75, 0.0, 0.1859], ["Si", 0.5, 0.75, 0.1859], ["Si", 0.75, 0.5, 0.1859], ["Si", 0.125, 0.125, 0.1394], ["Si", 0.375, 0.375, 0.1394], ["Si", 0.125, 0.625, 0.1394], ["Si", 0.375, 0.875, 0.1394], ["Si", 0.625, 0.125, 0.1394], ["Si", 0.875, 0.375, 0.1394], ["Si", 0.625, 0.625, 0.1394], ["Si", 0.875, 0.875, 0.1394], ["Si", 0.9987, 0.9981, 0.0892], ["Si", 0.2533, 0.2472, 0.0944], ["Si", 0.9977, 0.5038, 0.0927], ["Si", 0.252, 0.7463, 0.0892], ["Si", 0.502, 0.001, 0.0929], ["Si", 0.751, 0.2455, 0.0913], ["Si", 0.5032, 0.4987, 0.0916], ["Si", 0.7479, 0.7522, 0.0947], ["Si", 0.1271, 0.3743, 0.0504], ["Si", 0.3834, 0.1288, 0.0463], ["Si", 0.1278, 0.8715, 0.0404], ["Si", 0.3808, 0.6184, 0.0417], ["Si", 0.6298, 0.3726, 0.0452], ["Si", 0.8689, 0.1241, 0.04], ["Si", 0.6265, 0.8749, 0.0473], ["Si", 0.8704, 0.6337, 0.0473], ["Si", 0.0293, 0.2326, 0.0023], ["Si", 0.2409, 0.028, 0.0008], ["Si", 0.9729, 0.7664, 0.9959], ["Si", 0.268, 0.467, 0.001], ["Si", 0.484, 0.2729, 0.9983], ["Si", 0.7628, 0.9698, 0.9957], ["Si", 0.4908, 0.7693, 0.9991], ["Si", 0.7614, 0.497, 0.0012], ["O", 0.48, 0.7703, 0.8254], ["O", 0.4111, 0.7551, 0.5755], ["O", 0.0912, 0.685, 0.6211], ["O", 0.2804, 0.752, 0.5092], ["Al", 0.3506, 0.8777, 0.539], ["O", 0.0393, 0.2746, 0.9475], ["O", 0.0506, 0.8037, 0.6929], ["O", 0.705, 0.6863, 0.7726], ["Al", 0.8631, 0.4636, 0.6456], ["O", 0.618, 0.1176, 0.4825], ["O", 0.7479, 0.1658, 0.763], ["O", 0.5907, 0.64, 0.6142], ["O", 0.607, 0.027, 0.8622], ["O", 0.0035, 0.4244, 0.6194], ["Hf", 0.0189, 0.4615, 0.9323], ["Hf", 0.3135, 0.4846, 0.7359], ["Hf", 0.8141, 0.741, 0.8262], ["Hf", 0.7299, 0.7385, 0.5844], ["Hf", 0.4839, 0.2022, 0.6325], ["Al", 0.7657, 0.2706, 0.8109], ["Hf", 0.4503, 0.9788, 0.7174], ["O", 0.7666, 0.5825, 0.8591], ["Al", 0.9431, 0.2072, 0.8972], ["O", 0.1223, 0.6235, 0.4746], ["Hf", 0.0483, 0.0834, 0.5805], ["O", 0.5401, 0.3012, 0.6804], ["O", 0.1853, 0.4968, 0.9561], ["O", 0.699, 0.7966, 0.8787], ["O", 0.5928, 0.9208, 0.7681], ["O", 0.0705, 0.5516, 0.8712], ["O", 0.0522, 0.092, 0.8791], ["O", 0.0805, 0.8944, 0.7738], ["O", 0.9752, 0.8161, 0.8516], ["Al", 0.3448, 0.6277, 0.5446], ["O", 0.2392, 0.0771, 0.7198], ["Hf", 0.6615, 0.167, 0.9053], ["O", 0.2323, 0.5213, 0.5682], ["O", 0.3729, 0.8594, 0.7584], ["O", 0.6886, 0.4131, 0.7813], ["Hf", 0.4609, 0.963, 0.8239], ["O", 0.3746, 0.3699, 0.9843], ["O", 0.6203, 0.8789, 0.6106], ["Al", 0.2014, 0.2101, 0.6824], ["O", 0.2467, 0.3139, 0.7244], ["O", 0.3103, 0.8206, 0.6497], ["Al", 0.1871, 0.7311, 0.6664], ["O", 0.3721, 0.8539, 0.9851], ["O", 0.6466, 0.1439, 0.606], ["O", 0.8493, 0.154, 0.8451], ["O", 0.8164, 0.1928, 0.933], ["O", 0.3932, 0.5155, 0.6748], ["O", 0.2231, 0.7072, 0.8249], ["O", 0.8751, 0.1278, 0.6038], ["Hf", 0.0498, 0.419, 0.8205], ["Hf", 0.5356, 0.4277, 0.8169], ["O", 0.8654, 0.0265, 0.7023], ["Hf", 0.9008, 0.2259, 0.7273], ["O", 0.2866, 0.2336, 0.6326], ["O", 0.6455, 0.547, 0.7019], ["O", 0.9956, 0.9988, 0.5234], ["Al", 0.4923, 0.7756, 0.6308], ["Al", 0.323, 0.8628, 0.9283], ["O", 0.1211, 0.1166, 0.0015], ["O", 0.6184, 0.6273, 0.4776], ["O", 0.4414, 0.9108, 0.8931], ["O", 0.4518, 0.5665, 0.7728], ["Al", 0.2731, 0.9663, 0.6276], ["O", 0.0152, 0.1129, 0.7688], ["O", 0.2792, 0.0402, 0.9452], ["O", 0.46, 0.3512, 0.5934], ["Al", 0.6005, 0.9, 0.9083], ["O", 0.7393, 0.3898, 0.6155], ["Hf", 0.6362, 0.6266, 0.9026], ["O", 0.4322, 0.5246, 0.5142], ["Al", 0.3699, 0.6774, 0.853], ["Al", 0.2049, 0.0523, 0.8906], ["O", 0.1604, 0.513, 0.777], ["Hf", 0.9673, 0.0041, 0.8218], ["Hf", 0.2828, 0.195, 0.7826], ["O", 0.678, 0.9963, 0.9485], ["O", 0.4554, 0.9512, 0.5063], ["Hf", 0.038, 0.5445, 0.5749], ["O", 0.7588, 0.7735, 0.5197], ["O", 0.676, 0.5395, 0.9579], ["O", 0.2537, 0.9761, 0.569], ["O", 0.8853, 0.6025, 0.6826], ["O", 0.4868, 0.5543, 0.8666], ["O", 0.8696, 0.8701, 0.9792], ["O", 0.3949, 0.3432, 0.791], ["Hf", 0.7934, 0.5324, 0.7414], ["O", 0.8454, 0.3803, 0.6981], ["O", 0.0158, 0.6917, 0.9482], ["Hf", 0.7432, 0.0044, 0.6398], ["O", 0.8479, 0.8437, 0.6275], ["O", 0.8723, 0.623, 0.597], ["O", 0.1402, 0.1288, 0.4764], ["O", 0.8212, 0.9228, 0.7921], ["O", 0.3093, 0.2836, 0.5079], ["O", 0.7675, 0.2641, 0.5252], ["Hf", 0.2798, 0.3369, 0.5702], ["Hf", 0.1126, 0.7263, 0.8883], ["O", 0.1822, 0.8938, 0.8967], ["O", 0.1198, 0.005, 0.6415], ["O", 0.8857, 0.4458, 0.9766], ["O", 0.3024, 0.7042, 0.9072], ["O", 0.2214, 0.6489, 0.7157], ["O", 0.0429, 0.192, 0.686], ["O", 0.1633, 0.2845, 0.8224], ["O", 0.121, 0.2384, 0.5683], ["O", 0.4085, 0.0338, 0.6504], ["O", 0.4438, 0.0994, 0.7715], ["Al", 0.7277, 0.0065, 0.749], ["O", 0.9077, 0.3476, 0.7831], ["Hf", 0.0589, 0.9929, 0.7134], ["Hf", 0.1125, 0.7051, 0.7694], ["Hf", 0.5574, 0.4719, 0.6509], ["O", 0.6379, 0.2948, 0.8521], ["O", 0.2979, 0.0705, 0.8401], ["O", 0.9793, 0.4797, 0.5155], ["Hf", 0.5288, 0.7335, 0.7556], ["Al", 0.7624, 0.2481, 0.5842], ["O", 0.5192, 0.7972, 0.6909], ["Al", 0.9466, 0.7248, 0.6495], ["O", 0.5401, 0.2251, 0.9497], ["O", 0.5636, 0.7608, 0.9478], ["O", 0.9533, 0.3603, 0.877], ["O", 0.9396, 0.6327, 0.7816], ["O", 0.6355, 0.0264, 0.6944]]}, "definitions": "The barrier for holes is the channel's valence edge less the insulator's, and that for electrons is the insulator's conduction edge less the channel's. By our own rule, the glass's valence edge passes over one filled level for every 20 anions, which in oxides usually puts it 0.2 to 0.7 eV under the highest, and with nitrogen can put it further. Its conduction edge passes over up to as many empty levels that are spread over fewer than ten atoms.", "run_times": ["r²SCAN and HSE06 on the channel's crystal in our DFT code (8 atoms): 26 s on 16 vCPUs (Intel Xeon).", "melt, quench and vibrations of the glass with PET-MAD, 6 runs (112 atoms): 1,629 to 2,533 s each on 4 vCPUs (AMD EPYC).", "r²SCAN relaxation of the glass in our DFT code, 6 runs (112 atoms): 223 to 724 s each on 16 vCPUs (AMD EPYC, Intel Xeon).", "levels of the glass in our DFT code, once with HSE06 and twice with dielectric-dependent PBE0, 6 runs (112 atoms): 414 to 774 s each on 16 vCPUs (AMD EPYC, Intel Xeon).", "melt and quench of the insulator on the channel with PET-MAD, 10 runs (216 atoms): 553 to 1,271 s each on 16 vCPUs (AMD EPYC, Intel Xeon).", "r²SCAN relaxation of the stack in our DFT code, 10 runs (216 atoms): 105 to 468 s each on 16 vCPUs (AMD EPYC, Intel Xeon)."]}